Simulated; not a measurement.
{"formula": "Sc3Pd2Si3", "space_group": "Cmcm", "property": "Bader charges", "method": {"name": "r²SCAN, with Bader's analysis of the density", "program": "our DFT code", "known_error": "In our tests on over 100 crystals, our DFT code's and VASP's mean charges of an element differed by 0.01 e in the median, and by about 0.3 e at most, in perchlorates, where our DFT code's match a calculation with all the electrons."}, "notes": ["Sites are numbered by element in the order of the structure's list, and are given only where an element's atoms differ by 0.05 e or more.", "A Bader charge is not an oxidation state: in a salt it's usually smaller, and in an alloy it also counts how the atoms share the space.", "Our own script averages the atoms' charges, and gives any maximum of the density on a bond between two like atoms of a non-metal or metalloid to those atoms.", "Electrons between the atoms, as in an electride, count as an atom's unless the density has a maximum there."], "structure": {"cell": {"a": 4.056, "b": 10.133, "c": 13.256}, "sites": [["Sc", "4c", 0, 0.1459, 0.25], ["Sc", "8f", 0, 0.4227, 0.1132], ["Pd", "8f", 0, 0.2852, 0.5923], ["Si", "4c", 0, 0.853, 0.25], ["Si", "8f", 0, 0.1027, 0.0418]], "relaxed_in": "r²SCAN", "starting_structure": "a calculated one from the Open Quantum Materials Database"}, "values": {"mean_charges_e": {"Sc": 1.58, "Pd": -1.24, "Si": -0.75}, "charges_of_unlike_sites_e": {"Si1": -1.32, "Si2": -0.47}, "mean_basin_volumes_Å3": {"Sc": 11.3, "Pd": 21.4, "Si": 19.8}}, "ground_state": {"method": "r²SCAN", "program": "our DFT code", "energy_above_hull_meV_per_atom": 5, "magnetic_order": "none"}, "run_times": {"this_property": ["Our DFT code, r²SCAN single point with Bader charges (16 atoms, 320 k-points): 18 s on 16 vCPUs (AMD EPYC)."]}}